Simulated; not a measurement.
{"formula": "CaEu2ReO6", "space_group": "P2_1/c", "property": "orbital make-up of the electronic states", "method": {"name": "r²SCAN, with Löwdin's projections of the states", "program": "our DFT code", "known_error": "In our tests on 61 crystals, our DFT code and VASP agreed within 0.05 eV on a centre and 1 point on a share nine times in ten, but another choice of orbitals often changes a share by 10 to 60% of itself, and typically moves a centre by 0.1 eV, or by 0.3 for an early metal's d and 0.7 for a metal's p."}, "notes": ["Our DFT code projects the states on free atoms' orbitals, made orthogonal by Löwdin's method, and our own script averages over energy, so counts and shares are approximate.", "A shell's centre is the mean energy of the middle 80% of its filled states, over all its element's atoms, and its marks are the means around their 10% and 90% points. Its count includes its share of the bonds, so a formally empty shell has one too.", "What a shell has below the lowest energy that is counted, as in the 2s bands of N, O and F, is left out, so its count can be short.", "Energies are from the Fermi level, and states are counted down to −12 eV. A shell may have gaps between its marks, so its centre is a mean and needn't be a level. Weight in a distant band can pull a mark far out, and the centre too.", "Densities of states are of both spins, and are converged to about 5%, except beside narrow peaks and in dips. Those at the Fermi level are averaged over about 0.1 eV, so beside a steep edge they take in its tail.", "The rest of the states lies in shells that aren't named, such as most elements' outer s, or in no orbital, as between the atoms. Most metals' empty p shells aren't projected on, so their neighbours' counts and shares take in part of that weight.", "The empty d shell of Ca is projected on for the shares, and not for the counts.", "The d shells of Ca and Eu are wide enough to take in part of the neighbours' states, so their weight in the filled states and at the Fermi level can be too high.", "These states are calculated without spin–orbit coupling, which would split Eu 4f and Re 5d.", "The remaining notes are on the crystal's structure and ground state.", "r²SCAN can make the volume of a compound of divalent Eu 5% too small.", "The magnetic orders were compared without spin–orbit coupling, which is strong on Re, and can change which is lowest.", "r²SCAN can give a metal moments that are too large, or that the real one lacks, and can choose the wrong order."], "caution": "The crystal's structure or ground state is in some doubt; see the notes after the results.", "values": {"filled_shells": {"Eu 5d": {"electrons_per_atom": 1.0, "centre_eV": -4.88, "lower_mark_eV": -6.8, "upper_mark_eV": -2.5}, "Eu 4f": {"electrons_per_atom": 6.6, "centre_eV": -0.5, "lower_mark_eV": -0.8, "upper_mark_eV": -0.2}, "Re 5d": {"electrons_per_atom": 4.2, "centre_eV": -5.29, "lower_mark_eV": -7.0, "upper_mark_eV": -0.3}, "O 2p": {"electrons_per_atom": 4.9, "centre_eV": -4.55, "lower_mark_eV": -6.7, "upper_mark_eV": -3.1}}, "states_at_the_fermi_level_per_eV_per_atom": 0.6, "mean_states_per_eV_per_atom_in_ranges_from_the_fermi_level": {"−1.5 to 0 eV": 1.0, "−0.3 to 0 eV": 1.02, "0 to 0.3 eV": 0.61, "0 to 1.5 eV": 0.28}, "shares_at_the_fermi_level_percent": {"Eu 4f": 60, "Re 5d": 21, "O 2p": 15, "Eu 5d": 2, "Ca 3d": 1, "the rest": 2}, "states_at_the_fermi_level_per_eV_per_atom_of_its_element": {"Ca 3d": 0.041, "Eu 5d": 0.069, "Eu 4f": 1.79, "Re 5d": 1.25, "O 2p": 0.15}}, "structure": {"cell": {"a": 5.634, "b": 5.878, "c": 9.83, "beta": 124.56}, "sites": [["Ca", "2a", 0, 0, 0], ["Eu", "4e", 0.2683, 0.0583, 0.7507], ["Re", "2d", 0.5, 0, 0.5], ["O", "4e", 0.1652, 0.0401, 0.2713], ["O", "4e", 0.2736, 0.6822, 0.0528], ["O", "4e", 0.3851, 0.2213, 0.0612]], "relaxed_in": "r²SCAN", "starting_structure": "a calculated one from the Open Quantum Materials Database"}, "ground_state": {"method": "r²SCAN", "program": "our DFT code", "energy_above_hull_meV_per_atom": 0, "magnetic_order": "ferromagnetic"}, "notes_on_the_results": {"notes": ["Within 1.5 eV of the Fermi level the density of states, per eV and atom and averaged over about 0.1 eV, is highest (2.85) at −0.40 eV. It stays above half of that from −0.78 to −0.23 eV. Unaveraged, it is under 0.002, as in a gap or a very light band, from about −2.72 to −0.97 eV.", "The remaining notes are on the crystal's structure and ground state.", "r²SCAN puts europium's filled 4f states too high, which often closes a gap, and then makes its magnetic order unreliable. In that functional the crystal's electrons nearly fill whole bands, so the real one may well be a semiconductor.", "Spin–orbit coupling takes the ground state's density of states at the Fermi level from 0.60 to 0.82 per eV per atom. So large a change may come from a sharp peak, and is then unreliable."]}, "run_times": {"this_property": ["Our DFT code, r²SCAN single point with density of states, 2 runs (20 atoms, 210 k-points, 1,056-point k-mesh for the density of states, spin-polarised): 2.1 to 6.2 min each on 16 vCPUs.", "Of these, the runs added for the analysis of the shells (methods run: r²SCAN) used 34 vCPU-minutes.", "Of these, the runs added for the analysis of the Fermi level (methods run: r²SCAN) used 98 vCPU-minutes.", "A calculation may also rest on runs that weren't added for it."]}}